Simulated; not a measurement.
{"formula": "V2O(PO4)", "space_group": "I4_1/amd", "property": "phonon-limited electrical resistivity", "method": {"name": "Harmonic phonons and their coupling to each spin's electrons by linear response in PBEsol, without spin–orbit coupling, and then the Boltzmann equation with the spins held in the ground state's order, whose result our own script scales to the converged plasma energies", "program": "dft", "known_error": "It leaves out magnons and disorder of the spins, and in our tests it gave 0.24 to 0.79 times the measured resistivities of seven magnets that are ordered at 300 K, and Fe's current a polarisation of 21%, against 77% measured in a film (arXiv:2412.20531)."}, "notes": ["The mesh of phonons stands for a supercell 12 Å wide.", "Magnons and disorder of the spins are left out. They add to the resistivity and mix the two spins' currents, the more so the nearer the ordering temperature is, which isn't calculated here.", "A magnet's phonons are interpolated plainly, with no correction from the mesh for the Fermi surface, which can put λ a fifth or more off.", "These numbers are for spins that are held in order, which can itself make directions differ. If the real crystal orders only below 300 K, or not at all, then at 300 K its current isn't polarised, and any disordered moments may scatter more than the phonons do.", "It's in PBEsol since we don't run r²SCAN's linear response on magnets.", "The remaining notes are on the crystal's structure and ground state.", "Without a U, r²SCAN can turn an insulating oxide or halide with moments into a metal.", "r²SCAN can give a metal moments that are too large, or that the real one lacks, and can choose the wrong order."], "caution": "Some of these results are doubtful; see the notes after them.", "values": {"resistivity_300K_microohm_cm": 300, "resistivity_by_axis_300K_microohm_cm": {"a": 310, "c": 280}, "current_weighted_mean_free_path_300K_nm": null, "size_of_the_currents_spin_polarisation_percent": null, "carriers_by_spin": {"majority": {"plasma_energy_eV": 1.3, "states_at_fermi_level_per_eV_per_atom": 0.43, "electron_phonon_coupling_lambda": 1.3, "transport_electron_phonon_coupling": 1.32}, "minority": {"plasma_energy_eV": 1.4, "states_at_fermi_level_per_eV_per_atom": 0.06, "electron_phonon_coupling_lambda": 0.65, "transport_electron_phonon_coupling": 0.9}}}, "structure": {"origin_choice": 2, "cell": {"a": 5.391, "c": 12.352}, "sites": [["V", "8c", 0, 0, 0], ["P", "4b", 0, 0.25, 0.375], ["O", "4a", 0, 0.75, 0.125], ["O", "16h", 0, 0.0114, 0.3074]], "relaxed_in": "r²SCAN", "starting_structure": "a calculated one from the Materials Project"}, "ground_state": {"method": "r²SCAN", "program": "dft", "energy_above_hull_meV_per_atom": 0, "magnetic_order": "ferromagnetic"}, "notes_on_the_results": {"notes": ["The ground state is a semimetal, whose bands overlap by under 0.5 eV, so the values depend strongly on where the functional puts the bands' edges. Two such crystals that we compared with measurements got only about a third of their measured resistivities.", "The values aren't for the structure given, but for the one to which it relaxes again in PBEsol, where its volume is 2.6% smaller. The moments within its atoms' spheres are 16% below the ground state's, and its net moment is 4.26 μB per formula unit, against the ground state's 5.00.", "The resistivity that is given without an axis is the inverse of the conductivity's mean over directions, any mean free path is a mean too, and each plasma energy a root mean square. The mean free path, weighted by the current, comes out at 1.44 nm. The mean free path is so short that a real crystal's resistivity would begin to saturate.", "The current is shared between the spins by Ziman's formula, as if only phonons scattered, and no collision flipped a spin. Its polarisation is then −17% in the mean over directions, and runs from −46% to +39% with the direction.", "One spin has only small pockets, whose carriers have few states of that spin to scatter to. By Ziman's formula they carry 58% of the current and give 84% of the mean free path, and the other spin's own path is 0.472 nm. Such pockets depend much on the functional, and collisions that flip a spin would shorten their carriers' paths most. The resistivity rests on them too, and may be far too low. So the mean free path and the polarisation aren't among the values.", "Any mean free path isn't scaled to the converged plasma energies, and its convergence wasn't checked. With an eighth of the points on the mesh for the Fermi surface, the resistivity differs by up to 1%. For a spin that carries much of the current, the density of states on the mesh for the Fermi surface is 6% above the converged one, so λ is probably about as much too high. The phonons' own mesh wasn't refined. The phonons were calculated directly at none of the wavevectors that would double the primitive cell, so an instability there could be missed."]}, "run_times": {"this_property": ["PBEsol single point, 2 runs (16 atoms, spin-polarised): 10 s (75 k-points) and 24 s (512 k-points) on 4 vCPUs (Intel Xeon).", "PBEsol relaxation (16 atoms, 200 k-points, spin-polarised, 6 steps): 12 s on 16 vCPUs (Intel Xeon).", "PBEsol DFPT electron–phonon coupling with its ground state and Boltzmann resistivity (16 atoms, 243 k-points, 9-point q-mesh, 4,608-point fine k- and q-mesh, spin-polarised): 46 min on 60 vCPUs (Intel Xeon).", "Together these used 46 vCPU-hours."]}}